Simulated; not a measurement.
{"material": "amorphous Si₉₅Ca₅ oxynitride with 80% N", "family": "silicate glasses and oxynitrides", "design": {"base": "Si", "second": "Ca", "second_percent": 5, "third": null, "third_percent": 0, "fourth": null, "fourth_percent": 0, "nitrogen": 80}, "nominal_atomic_percent": {"Ca": 2.09, "N": 46.57, "O": 11.64, "Si": 39.7}, "method": "One cell of this glass, which learned potentials quenched from the melt and DFT then relaxed. One cell's values scatter about the glass's. Springs kept the hot anions from pairing. So fast a quench leaves more disorder than a real glass has, and the composition may really crystallise or unmix. VASP then calculated the cells in r²SCAN+rVV10 at one k-point, without spin. A cell counts as relaxed if no force is over 0.15 eV/Å. A learned potential proposes how the ions follow a strain or a field, and directions in which it slides are pinned. That can leave one cell's modulus a fifth too high. The moduli are Voigt's averages, an upper bound. Neighbours are counted within 1.32 times the cation's usual distance to its three nearest anions, and their means are over the cations. The mean bond length averages each kind of bond's median. The formation energy is from the elements' crystals and molecules, whose runs had their own cutoff and k-meshes, with no correction. The electrons' responses are plain r²SCAN's. The spectrum is of independent electrons on a finer mesh, with the empty bands raised by HSE06's shift. Tauc's line is fitted where α is 30,000 to 200,000 per cm, and no gap is given where it ends well below the cells' lowest transitions. The index is at 633 nm, from ε∞ in a finite field, with that spectrum's dispersion.", "check_against_measurements": {"summary": "Against measurements on dense films and bulk glasses of oxides and oxynitrides, this method's mean error, and its root-mean-square error in a change, were: density 1% low and 5% (45 cases); Young's modulus 18% low and 21% (29 cases); index 1% high and 3% (34 cases); dielectric constant κ 3% low and 37% (76 cases); Tauc gap 13% low and 23% (31 cases, and 1 with no value). Over amorphous materials of all sorts, they were 1% high and 2% for 50 bond lengths, and 1% high and 13% for 53 coordination numbers. No formation energy or thermal conductivity was compared.", "properties": {"density": {"bar": "met", "least_change_taken_as_resolved": "12%"}, "Young's modulus": {"bar": "missed, with an error in a change of 21% (23% among films), against a bar of 11% and 64% for predicting no change", "least_change_taken_as_resolved": "26%"}, "refractive index": {"bar": "missed, with an error in a change of 4.1% among films, against a bar of 3.5% and 19% for predicting no change", "least_change_taken_as_resolved": "7%"}, "dielectric constant κ": {"bar": "missed, with an error in a change of 37% (45% among films), against a bar of 15% and 90% for predicting no change", "least_change_taken_as_resolved": "57%"}, "Tauc gap": {"bar": "missed, with an error in a change of 23%, against a bar of 9% and 39% for predicting no change", "least_change_taken_as_resolved": "26%"}, "mean bond length": {"bar": "missed, with an error in a change of 2.7% among films, against a bar of 2% and 22% for predicting no change", "least_change_taken_as_resolved": "4%"}, "mean coordination number": {"bar": "missed, with an error in a change of 13% (15% among films), against a bar of 10% and 69% for predicting no change", "least_change_taken_as_resolved": "17%"}}}, "atoms_in_the_cell": {"Ca": 2, "N": 48, "O": 12, "Si": 41}, "density_g_per_cm3": 2.877, "youngs_modulus_gpa": 190.882, "mean_coordination": 4.116, "mean_bond_length_angstrom": 1.777, "formation_energy_ev_per_atom": -1.373, "static_dielectric_constant": 8.347, "refractive_index": 1.942, "tauc_gap_ev": 4.09, "bulk_modulus_gpa": 136.014, "shear_modulus_gpa": 75.382, "electronic_dielectric_constant": 3.668, "hse06_gap_between_levels_at_gamma_ev": 3.852, "failures": [], "structure_from_the_learned_potential": {"cubic_cell_side_angstrom": 10.677, "positions_angstrom": {"Ca": [[7.783, 6.342, 3.807], [8.755, 8.627, 0.672]], "N": [[8.166, 4.745, 5.368], [6.966, 2.343, 5.901], [2.674, 7.653, 10.344], [6.483, 2.096, 2.058], [9.592, 2.184, 6.229], [3.667, 2.272, 9.707], [3.572, 5.961, 1.999], [2.595, 0.068, 4.89], [5.008, 6.414, 4.351], [4.834, 8.446, 2.914], [2.867, 8.998, 7.138], [6.093, 3.893, 10.461], [10.409, 3.28, 1.222], [9.673, 5.994, 2.192], [1.568, 5.242, 0.915], [7.232, 6.486, 9.789], [6.087, 0.582, 4.177], [6.405, 6.274, 1.774], [8.606, 8.132, 5.087], [2.233, 0.923, 7.705], [0.757, 1.18, 3.225], [2.377, 3.806, 7.792], [2.556, 5.144, 5.167], [1.902, 3.338, 3.07], [4.011, 6.216, 7.037], [3.976, 3.368, 1.388], [10.656, 10.356, 1.02], [2.72, 7.948, 4.712], [9.763, 3.537, 3.608], [4.96, 8.083, 8.733], [0.42, 1.588, 9.437], [4.365, 0.477, 1.379], [1.318, 6.204, 8.423], [9.999, 3.718, 8.892], [4.716, 1.028, 6.283], [3.69, 5.175, 9.833], [5.217, 8.761, 5.834], [5.209, 3.915, 5.502], [7.316, 7.628, 7.558], [6.19, 1.127, 10.06], [10.547, 7.304, 10.576], [8.483, 1.844, 10.642], [0.994, 9.384, 9.097], [0.183, 4.461, 6.304], [2.279, 2.431, 5.515], [3.586, 10.222, 9.602], [7.323, 10.315, 6.403], [8.382, 1.307, 8.166]], "O": [[7.114, 9.428, 9.69], [8.816, 0.601, 2.998], [4.076, 2.041, 3.695], [0.273, 6.864, 4.576], [6.883, 4.78, 7.641], [0.478, 9.12, 5.802], [9.352, 6.082, 7.92], [8.028, 4.313, 1.106], [5.1, 8.678, 0.515], [10.388, 9.177, 3.313], [6.859, 9.995, 1.946], [9.228, 10.178, 9.623]], "Si": [[2.258, 1.722, 3.949], [5.751, 10.448, 5.663], [2.946, 6.148, 0.391], [3.025, 1.072, 6.217], [4.45, 8.045, 4.472], [2.085, 9.316, 5.585], [4.398, 3.706, 10.409], [5.236, 9.678, 1.797], [4.295, 5.34, 5.499], [6.852, 5.353, 0.442], [10.36, 10.673, 2.597], [10.625, 5.091, 7.953], [1.106, 7.677, 9.512], [4.511, 0.816, 10.269], [8.068, 1.252, 6.521], [5.02, 6.659, 2.566], [4.016, 8.647, 10.02], [7.193, 0.691, 2.853], [2.249, 2.287, 8.732], [7.812, 0.478, 9.589], [2.913, 5.411, 8.29], [6.929, 2.446, 0.358], [9.967, 2.689, 10.391], [7.693, 8.663, 6.318], [5.42, 2.139, 5.124], [6.62, 8.029, 9.089], [4.73, 2.0, 2.156], [2.389, 10.064, 8.401], [2.718, 4.358, 2.037], [7.763, 6.05, 8.158], [9.53, 3.75, 5.324], [4.278, 7.964, 7.2], [0.351, 2.759, 2.727], [9.809, 2.226, 7.971], [6.878, 4.035, 6.15], [1.779, 3.886, 6.128], [9.332, 4.342, 2.107], [0.076, 10.519, 10.074], [0.161, 6.178, 1.047], [10.19, 8.382, 4.707], [1.806, 6.567, 4.799]]}}, "structure_relaxed_by_dft": {"cubic_cell_side_angstrom": 10.656, "positions_angstrom": {"Ca": [[7.771, 6.311, 3.793], [8.74, 8.611, 0.711]], "N": [[8.149, 4.732, 5.357], [6.951, 2.335, 5.894], [2.65, 7.652, 10.331], [6.479, 2.103, 2.065], [9.577, 2.179, 6.214], [3.654, 2.275, 9.688], [3.578, 5.945, 1.992], [2.582, 0.062, 4.882], [5.005, 6.407, 4.343], [4.832, 8.44, 2.915], [2.853, 8.978, 7.119], [6.082, 3.899, 10.444], [10.401, 3.278, 1.221], [9.63, 5.99, 2.178], [1.554, 5.252, 0.943], [7.222, 6.483, 9.775], [6.088, 0.568, 4.17], [6.411, 6.271, 1.781], [8.576, 8.092, 5.057], [2.215, 0.926, 7.691], [0.75, 1.166, 3.232], [2.373, 3.795, 7.777], [2.557, 5.12, 5.135], [1.914, 3.306, 3.06], [3.996, 6.203, 7.019], [3.974, 3.358, 1.387], [0.03, 10.321, 1.026], [2.706, 7.922, 4.693], [9.75, 3.534, 3.6], [4.941, 8.062, 8.717], [0.417, 1.584, 9.418], [4.355, 0.48, 1.376], [1.314, 6.196, 8.399], [9.987, 3.716, 8.868], [4.709, 1.011, 6.274], [3.667, 5.174, 9.818], [5.198, 8.741, 5.832], [5.201, 3.904, 5.492], [7.299, 7.619, 7.544], [6.176, 1.144, 10.048], [10.509, 7.293, 10.543], [8.468, 1.857, 10.613], [0.976, 9.366, 9.064], [0.186, 4.455, 6.289], [2.282, 2.421, 5.503], [3.577, 10.202, 9.576], [7.331, 10.289, 6.367], [8.375, 1.28, 8.147]], "O": [[7.076, 9.438, 9.654], [8.808, 0.592, 2.973], [4.089, 2.031, 3.7], [0.262, 6.833, 4.539], [6.868, 4.765, 7.631], [0.461, 9.087, 5.786], [9.332, 6.081, 7.897], [8.008, 4.293, 1.109], [5.087, 8.646, 0.517], [10.357, 9.132, 3.289], [6.85, 9.98, 1.923], [9.198, 10.154, 9.658]], "Si": [[2.255, 1.699, 3.948], [5.743, 10.417, 5.654], [2.929, 6.151, 0.397], [3.02, 1.065, 6.213], [4.436, 8.034, 4.467], [2.071, 9.285, 5.568], [4.388, 3.711, 10.384], [5.221, 9.66, 1.793], [4.286, 5.331, 5.486], [6.841, 5.351, 0.444], [10.35, 10.636, 2.591], [10.604, 5.091, 7.929], [1.09, 7.664, 9.48], [4.497, 0.818, 10.244], [8.059, 1.246, 6.506], [5.017, 6.653, 2.561], [4.0, 8.628, 10.002], [7.184, 0.692, 2.848], [2.233, 2.284, 8.718], [7.787, 0.48, 9.578], [2.907, 5.402, 8.266], [6.928, 2.463, 0.371], [9.953, 2.693, 10.368], [7.702, 8.646, 6.307], [5.404, 2.134, 5.116], [6.6, 8.022, 9.074], [4.729, 1.999, 2.156], [2.372, 10.044, 8.376], [2.717, 4.348, 2.037], [7.743, 6.044, 8.141], [9.517, 3.749, 5.315], [4.263, 7.947, 7.185], [0.356, 2.743, 2.729], [9.792, 2.216, 7.955], [6.864, 4.021, 6.14], [1.781, 3.875, 6.109], [9.319, 4.331, 2.103], [0.081, 10.494, 10.06], [0.139, 6.172, 1.036], [10.161, 8.344, 4.685], [1.799, 6.536, 4.755]]}}, "run_times": ["melt and quench on the learned potential PET-MAD-S 1.6 (with VASP's single points, to correct its pressure), 6 runs (98 to 103 atoms): 4,231 to 4,510 s each on 4 vCPUs (Intel Xeon).", "r²SCAN+rVV10 relaxation in VASP, 6 runs (98 to 103 atoms): 294 to 1,498 s each on 16 vCPUs (AMD EPYC, Intel Xeon).", "r²SCAN response to a field in VASP, 4 runs (103 atoms): 595 to 1,017 s each on 16 vCPUs (AMD EPYC, Intel Xeon).", "r²SCAN+rVV10 force constants in VASP, 4 runs (103 atoms): 463 to 1,520 s each on 16 vCPUs (AMD EPYC, Intel Xeon).", "r²SCAN+rVV10 elastic constants in VASP, 6 runs (98 to 103 atoms): 619 to 1,022 s each on 16 vCPUs (AMD EPYC, Intel Xeon).", "HSE06 levels in VASP, 4 runs (103 atoms): 107 to 148 s each on 16 vCPUs (AMD EPYC, Intel Xeon).", "r²SCAN optical spectrum in VASP, 4 runs (103 atoms): 434 to 708 s each on 16 vCPUs (AMD EPYC, Intel Xeon)."]}